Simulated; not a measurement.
{"material": "amorphous Fe₆₅Co₁₇Nb₁₃Zr₅", "nominal_atomic_percent": {"Co": 17.0, "Fe": 65.0, "Nb": 13.0, "Zr": 5.0}, "how_its_cells_were_made": "The learned potential PET-OMat-S 1.0 cooled 4 melts of about 100 atoms (starting temperature 1700 to 1900 K) at 14 to 15 K/ps, with its pressure corrected to DFT's, to 45% of their starting temperature, and then to 300 K in a few ps. VASP, in r²SCAN at one k-point, with collinear spin from a ferromagnetic start, then relaxed each glass's atoms and volume at 0 K. So fast a quench leaves more disorder than a real glass has, and the composition may really crystallise or unmix.", "cell": "Number 3 of 4. One cell's values scatter about the glass's.", "atoms_in_the_cell": {"Co": 17, "Fe": 65, "Nb": 13, "Zr": 5}, "structure": {"method": "A learned potential's quench, relaxed in r²SCAN by VASP.", "cubic_cell_side_angstrom": 10.938, "positions_angstrom": {"Co": [[6.14, 10.49, 9.5], [1.4, 9.86, 0.7], [7.38, 8.15, 1.71], [4.95, 5.33, 4.5], [3.71, 2.72, 1.74], [10.24, 2.18, 1.74], [2.16, 8.34, 9.64], [9.47, 6.5, 2.49], [7.18, 4.98, 5.28], [7.0, 6.17, 3.37], [9.52, 10.73, 2.8], [1.64, 2.43, 2.87], [2.44, 2.17, 9.07], [10.25, 7.7, 6.03], [10.41, 0.29, 0.37], [5.38, 5.34, 10.1], [8.77, 4.1, 3.12]], "Fe": [[4.84, 9.67, 7.47], [6.98, 8.71, 7.88], [5.13, 3.42, 8.65], [4.49, 1.41, 10.67], [7.59, 8.66, 10.33], [3.34, 8.57, 0.79], [1.57, 3.15, 5.25], [4.62, 10.72, 3.5], [1.29, 3.73, 7.7], [7.91, 4.25, 9.94], [0.62, 6.45, 9.77], [8.4, 0.18, 4.88], [2.19, 0.52, 4.75], [1.89, 4.49, 1.48], [3.18, 6.77, 2.47], [8.05, 2.85, 0.95], [9.31, 7.91, 8.4], [7.33, 6.41, 9.09], [5.59, 3.14, 6.1], [1.18, 4.19, 10.1], [7.03, 10.32, 2.93], [5.84, 3.32, 0.33], [3.3, 6.97, 4.83], [0.81, 0.26, 2.57], [2.55, 10.44, 7.2], [9.51, 8.93, 1.34], [10.92, 9.83, 7.56], [3.49, 3.78, 10.58], [9.48, 5.58, 4.9], [1.49, 8.61, 5.59], [0.92, 7.67, 7.78], [6.91, 1.9, 9.68], [10.77, 10.37, 5.22], [7.97, 6.73, 6.69], [3.17, 2.31, 6.81], [0.87, 1.38, 6.89], [5.74, 1.48, 1.98], [5.7, 7.42, 5.85], [3.51, 4.63, 6.16], [3.13, 6.23, 0.05], [6.28, 1.28, 4.48], [8.08, 2.72, 5.27], [5.39, 7.18, 0.92], [3.87, 9.25, 5.32], [2.55, 4.78, 3.77], [8.75, 9.52, 6.6], [0.9, 6.75, 3.83], [8.11, 1.71, 2.97], [8.86, 10.46, 8.97], [6.46, 3.57, 3.32], [9.51, 1.11, 6.93], [0.16, 4.41, 3.41], [4.49, 0.57, 5.89], [10.63, 8.92, 10.06], [9.28, 6.88, 10.75], [3.52, 10.32, 9.88], [10.2, 3.53, 6.33], [5.33, 8.13, 3.34], [4.53, 1.02, 8.32], [1.48, 2.07, 0.44], [3.11, 0.44, 1.62], [3.32, 7.59, 7.11], [5.51, 5.58, 7.37], [10.93, 8.87, 3.36], [6.29, 9.77, 5.3]], "Nb": [[3.99, 2.57, 4.17], [10.17, 4.53, 0.71], [4.67, 4.98, 1.9], [7.41, 5.5, 1.07], [5.4, 9.89, 0.93], [8.02, 0.26, 0.54], [1.11, 5.7, 6.01], [2.5, 9.12, 3.16], [7.75, 3.84, 7.56], [2.99, 5.51, 8.58], [1.1, 0.13, 9.43], [9.95, 5.33, 8.37], [10.47, 1.86, 4.35]], "Zr": [[6.96, 0.76, 7.18], [9.94, 2.34, 9.43], [4.87, 7.86, 9.38], [0.81, 7.24, 1.21], [8.4, 8.26, 4.16]]}}, "density": {"method": "The volume that VASP's r²SCAN gave after the learned potential's quench.", "known_error": "Against 31 measured amorphous metals it was 3% high on average, and its root-mean-square error in a change was 9%.", "g_per_cm3": 7.99}}